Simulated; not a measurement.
{"formula": "CsKLi2Te2", "space_group": "P4mm", "property": "band gap", "method": {"name": "HSE06, without phonons or spin–orbit coupling, but for the values that name the coupling", "program": "dft", "known_error": "In our tests on 150 semiconductors to which it gave 1 to 4 eV, HSE06 missed the measured gap by 0.3 eV on average, and was up to about 1 eV too narrow in ionic ones."}, "notes": ["The change that spin–orbit coupling makes to the gap is from HSE06 made self-consistent with it.", "In our tests on 16 gaps under 4 eV, HSE06 with the coupling was 0.2 eV narrower than measured on average, and it can be 1 eV narrower in an ionic crystal."], "structure": {"cell": {"a": 4.912, "c": 8.124}, "sites": [["Cs", "1a", 0, 0, 0], ["K", "1b", 0.5, 0.5, 0.338], ["Li", "2c", 0.5, 0, 0.6498], ["Te", "1a", 0, 0, 0.4625], ["Te", "1b", 0.5, 0.5, 0.8275]], "relaxed_in": "r²SCAN+rVV10", "starting_structure": "a calculated one from the Open Quantum Materials Database"}, "values": {"band_gap_eV": 2.99, "gap_type": "indirect", "valence_top_at": "Z", "conduction_bottom_at": "Γ", "least_direct_gap_eV": 3.07, "least_direct_gap_at": "Γ", "band_gap_with_spin_orbit_eV": 2.71, "least_direct_gap_with_spin_orbit_eV": 2.79}, "ground_state": {"method": "r²SCAN+rVV10", "program": "dft", "energy_above_hull_meV_per_atom": 18, "band_gap_eV": 2.68, "band_gap_with_spin_orbit_eV": 2.43, "magnetic_order": "none"}, "run_times": {"this_property": ["HSE06 single point with band energies, 2 runs (6 atoms): 5 s (18 k-points, bands at 1 k-point) and 14 s (75 k-points, bands at 2 k-points) on 16 vCPUs (Intel Xeon).", "HSE06+SOC single point with band energies (6 atoms, 18 k-points, bands at 1 k-point): 22 s on 16 vCPUs (Intel Xeon).", "Together these used 11 vCPU-minutes."]}}